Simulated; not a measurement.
{"material": "ZrNi₂Ga on SiGe(110)", "family": "metallic compounds on silicon and germanium", "design": {"semiconductor": "SiGe", "face": "(110)", "contact": "ZrNi2Ga"}, "name": "ZrNi₂Ga on SiGe(110)", "semiconductor": "SiGe", "semiconductor_face": "(110)", "contact": "ZrNi2Ga", "contact_structure": "relaxed from COD 1522464", "contact_space_group": "Fm-3m", "spin": "none, so any magnetic order is left out", "terminating_element": null, "segregated_element": null, "method": "Periodic cells of alternating semiconductor and contact, each with two interfaces and its own orientation of the contact, which takes the strain. The learned potential PET-MAD chose each cell's endings and arrangement. Our DFT code then relaxed all but the semiconductor's middle in r²SCAN (PAW, 480 eV). A barrier joins r²SCAN's Fermi level to the bulk's HSE06 band edges through the electrostatic potential in that middle, with spin–orbit coupling in the valence edge. It and the interface energy are means of the cell's two interfaces. The interface energy is against the bulk semiconductor and the strained contact, whose strain energy is the learned potential's, at the chemical potentials given, which are in the middle of any range that is left free, and against the pure element for any added atoms. That with no reservoir has each cell at the potentials that favour it least, of those that the two crystals allow. A relaxation has settled once its forces are under 0.12 eV/Å and the next step promises under 0.03 eV, or once they are under 0.35 eV/Å and two steps have gained under 0.03 eV.", "check_against_measurements": {"summary": "This method failed its comparison with measurements on such contacts. Against published barriers of 12 compound contacts on Si and Ge, half of them sputtered nitrides and most with one reading, it was 0.30 eV off (root mean square). The difference between two contacts was 0.36 eV off, which is worse than the 0.26 eV of predicting none, and had the right sign in only 7 of 18 pairs that differ by 0.2 eV or more. Three of the nitrides, including the worst miss, had an amorphous layer at the interface, which the calculation lacks, but it fails without them too. SiGe and interface energies are unchecked. So these values are this method's, and aren't known to be a real contact's.", "properties": {}}, "notes": ["every interface is clean and at 0 K; the search lets the outer 3 to 4 Å of each crystal mix, which for a reactive metal can take up most or all of the contact, as that may be only 11 Å thick", "the search is short and can miss the lowest arrangement, and the barriers have no image lowering or band bending", "the k-mesh is shifted to leave out the zone's centre, so states at a band's very edge aren't sampled; a negative barrier means that the Fermi level lies in the band, and its size is rough", "VASP supplied the band edges' small steps from the k-mesh to the true extrema, and the spin–orbit shift", "SiGe is an ordered crystal, which stands for the alloy with equal parts"], "caution": "Some of these results are doubtful; see the notes after them.", "electron_barrier_eV": 0.56, "hole_barrier_eV": 0.47, "hse06_band_gap_eV": 1.03, "interface_energy_J_per_m2": 0.36, "interface_energy_with_no_reservoir_J_per_m2": 0.76, "values_are": "means over the cells", "cells_without_a_result": 0, "barrier_standard_error_eV": 0.09, "barrier_standard_error_is": "from the difference between a cell's two interfaces", "chemical_potentials_against_the_elements_eV": {"Si": 0.01, "Ge": 0.01, "Zr": -0.73, "Ni": -0.36, "Ga": -0.73}, "cells": [{"contact_face": "(100)", "contact_strains_percent": [2.2, -3.6], "area_angstrom2": 108.7, "formula": "Ga24Ge65Ni58Si66Zr26", "electron_barrier_eV": 0.52, "hole_barrier_eV": 0.51, "interface_energy_J_per_m2": 0.35, "k_mesh": [4, 2, 1], "largest_force_eV_per_angstrom": 0.077, "relaxation_settled": true, "thickest_mixed_layer_angstrom": 2.2, "contact_atoms": 108, "contact_atoms_over_3.6_angstrom_from_the_semiconductors": 60, "structure_from_the_learned_potential": {"lattice_angstrom": [[-7.841, 5.545, 0.0], [-3.921, -11.089, 0.0], [2.141, 1.342, 38.72]], "species": ["Ni", "Ni", "Ni", "Ni", "Ni", "Ni", "Ni", "Ni", "Ni", "Ni", "Ni", "Ni", "Ga", "Ga", "Ga", "Zr", "Zr", "Ga", "Ga", "Ga", "Zr", "Zr", "Zr", "Zr", "Ni", "Ni", "Ni", "Ni", "Ni", "Ni", "Ni", "Si", "Ni", "Si", "Si", "Si", "Ni", "Si", "Ge", "Ge", "Ge", "Ge", "Si", "Ni", "Ge", "Zr", "Si", "Si", "Si", "Ge", "Ge", "Si", "Si", "Ge", "Ge", "Ge", "Si", "Ge", "Si", "Ge", "Ge", "Ge", "Si", "Si", "Si", "Ge", "Si", "Si", "Si", "Si", "Si", "Ge", "Ge", "Ge", "Ge", "Ge", "Si", "Si", "Si", "Si", "Si", "Ge", "Ge", "Ge", "Ge", "Ge", "Si", "Si", "Si", "Si", "Si", "Ge", "Ge", "Ge", "Ge", "Ge", "Si", "Si", "Si", "Si", "Si", "Ge", "Ge", "Ge", "Ge", "Ge", "Si", "Si", "Si", "Si", "Si", "Ge", "Ge", "Ge", "Ge", "Ge", "Si", "Si", "Si", "Si", "Si", "Ge", "Ge", "Ge", "Ge", "Ge", "Si", "Si", "Si", "Si", "Si", "Ge", "Ge", "Ge", "Ge", "Ge", "Ge", "Ge", "Ge", "Ge", "Ge", "Si", "Si", "Si", "Si", "Si", "Si", "Si", "Ge", "Si", "Si", "Ge", "Ge", "Ge", "Si", "Ge", "Zr", "Ni", "Si", "Ge", "Ge", "Ge", "Ni", "Si", "Ni", "Si", "Ni", "Ni", "Si", "Ge", "Ni", "Si", "Ge", "Ni", "Ni", "Ni", "Ni", "Ni", "Ni", "Zr", "Zr", "Ga", "Zr", "Zr", "Zr", "Ga", "Zr", "Ga", "Ga", "Ga", "Ga", "Ni", "Ni", "Ni", "Ni", "Ni", "Ni", "Ni", "Ni", "Ni", "Ni", "Ni", "Ni", "Zr", "Zr", "Zr", "Zr", "Zr", "Zr", "Ga", "Ga", "Ga", "Ga", "Ga", "Ga", "Ni", "Ni", "Ni", "Ni", "Ni", "Ni", "Ni", "Ni", "Ni", "Ni", "Ni", "Ni", "Zr", "Zr", "Zr", "Zr", "Zr", "Zr", "Ga", "Ga", "Ga", "Ga", "Ga", "Ga"], "cartesian_positions_angstrom": [[-1.814, -3.108, -16.441], [-2.871, -5.87, -16.33], [-0.692, -0.592, -16.409], [-6.703, 1.349, -16.278], [-4.84, -2.275, -16.22], [-7.698, -1.328, -16.238], [-6.517, -7.713, -16.163], [-8.899, -3.636, -15.906], [-6.137, 3.939, -16.01], [-5.48, -5.02, -16.027], [-4.322, 0.268, -15.855], [-3.56, -8.499, -16.059], [-8.736, 0.626, -15.09], [-2.812, -1.36, -14.998], [-10.768, -5.032, -14.957], [-1.879, 1.265, -14.957], [-7.881, -5.843, -15.022], [-4.76, 2.38, -14.816], [-6.706, -3.24, -14.79], [-4.701, -6.894, -14.616], [-3.736, -3.986, -14.527], [-9.588, -1.896, -14.235], [-7.928, 3.223, -14.299], [-6.018, -0.554, -14.162], [-6.845, -7.784, -13.45], [-5.802, -5.14, -13.232], [-3.948, -8.87, -13.192], [-3.92, 0.787, -13.158], [-5.702, 4.056, -13.192], [-9.59, -4.481, -13.054], [-1.91, -0.838, -12.841], [-2.133, -5.099, -12.758], [-7.838, 0.761, -12.804], [-5.931, 1.861, -12.483], [-7.57, 5.396, -12.384], [-5.845, -3.026, -12.244], [-3.592, -6.547, -12.137], [-5.868, -9.658, -12.216], [-7.858, -5.771, -12.241], [-7.793, -1.485, -11.883], [-4.033, -1.307, -11.903], [-1.565, -2.895, -11.83], [-10.018, -2.727, -11.666], [-3.855, -3.993, -11.614], [-5.609, -7.122, -11.48], [-4.009, 2.824, -10.873], [-3.878, -5.682, -10.006], [-7.93, -0.098, -9.885], [-11.646, -5.56, -9.957], [-5.771, -4.086, -9.859], [-5.986, 1.267, -9.814], [-7.827, -5.402, -9.846], [-4.015, -0.171, -9.748], [-1.975, -4.13, -9.705], [-9.821, -4.043, -9.672], [-1.984, 1.137, -9.707], [-5.883, 2.75, -7.891], [-7.826, -6.943, -7.921], [-5.863, -8.335, -7.895], [-3.912, -6.915, -7.902], [-7.811, 4.163, -7.933], [-7.83, -1.381, -7.835], [-5.879, -2.782, -7.849], [-1.949, -2.736, -7.788], [-9.797, -2.726, -7.736], [-3.942, -1.419, -7.738], [-3.914, 0.026, -5.85], [-7.847, -5.564, -5.909], [0.005, -0.02, -5.922], [-3.934, -5.549, -5.912], [-7.822, 0.006, -5.883], [-5.893, -4.17, -5.893], [-5.869, 1.402, -5.885], [-1.951, -4.169, -5.87], [-1.944, 1.395, -5.894], [-9.805, -4.176, -5.852], [-5.881, -8.317, -3.921], [-5.881, -2.772, -3.921], [-9.802, -2.772, -3.921], [-1.96, -2.772, -3.921], [-5.881, 2.772, -3.921], [-3.921, -1.386, -3.921], [-7.841, -6.931, -3.921], [-7.841, 4.158, -3.921], [-3.921, -6.931, -3.921], [-7.841, -1.386, -3.921], [-3.921, -5.545, -1.96], [-3.921, 0.0, -1.96], [-7.841, 0.0, -1.96], [-11.762, -5.545, -1.96], [-7.841, -5.545, -1.96], [-1.96, 1.386, -1.96], [-5.881, -4.158, -1.96], [-9.802, -4.158, -1.96], [-1.96, -4.158, -1.96], [-5.881, 1.386, -1.96], [-1.96, -2.772, 0.0], [-5.881, -8.317, 0.0], [-5.881, 2.772, 0.0], [-9.802, -2.772, 0.0], [-5.881, -2.772, 0.0], [-3.921, -6.931, 0.0], [-3.921, -1.386, 0.0], [-7.841, -1.386, 0.0], [-7.841, 4.158, 0.0], [-7.841, -6.931, 0.0], [-11.762, -5.545, 1.96], [-3.921, -5.545, 1.96], [-7.841, -5.545, 1.96], [-7.841, 0.0, 1.96], [-3.921, 0.0, 1.96], [-1.96, -4.158, 1.96], [-1.96, 1.386, 1.96], [-5.881, 1.386, 1.96], [-9.802, -4.158, 1.96], [-5.881, -4.158, 1.96], [-9.802, -2.772, 3.921], [-1.96, -2.772, 3.921], [-5.881, -2.772, 3.921], [-5.881, 2.772, 3.921], [-5.881, -8.317, 3.921], [-7.841, 4.158, 3.921], [-3.921, -6.931, 3.921], [-7.841, -6.931, 3.921], [-7.841, -1.386, 3.921], [-3.921, -1.386, 3.921], [-7.862, 0.013, 5.867], [0.0, -0.006, 5.877], [-3.923, 0.002, 5.876], [-7.842, -5.524, 5.866], [-3.912, -5.571, 5.913], [-9.809, -4.161, 5.891], [-1.976, -4.145, 5.911], [-5.87, -4.164, 5.893], [-5.886, 1.384, 5.885], [-1.955, 1.381, 5.885], [-7.869, -1.419, 7.776], [-3.974, -1.398, 7.814], [-7.872, 4.155, 7.847], [-3.902, -6.942, 7.91], [-7.779, -6.921, 7.803], [-5.864, -8.32, 7.841], [-5.868, 2.821, 7.849], [-5.922, -2.79, 7.859], [-2.02, -2.758, 7.898], [-9.788, -2.816, 7.886], [-3.926, -10.803, 9.619], [-7.947, 0.043, 9.636], [-5.93, 1.292, 9.734], [-3.929, -0.0, 9.736], [-3.95, -5.54, 9.884], [-2.08, 1.542, 9.892], [-1.998, -4.082, 9.909], [-9.558, -4.17, 9.884], [-7.585, -5.758, 9.909], [-5.849, -4.011, 9.975], [-6.042, 4.005, 10.687], [-5.252, -6.409, 11.58], [-7.257, -7.463, 11.689], [-7.712, -0.928, 11.79], [-4.258, -1.185, 11.775], [-0.547, -0.29, 11.873], [-2.788, -5.461, 11.95], [-8.324, -3.348, 11.989], [-6.037, -2.717, 11.974], [-6.414, 1.688, 12.222], [-5.548, -9.105, 12.172], [-10.551, -4.151, 12.12], [-1.951, -3.284, 12.296], [-3.713, -7.698, 12.65], [-6.9, -4.962, 12.773], [-4.704, -4.459, 12.684], [-9.086, -5.833, 12.865], [-7.785, 3.263, 12.972], [-5.93, -0.254, 13.243], [-2.337, -1.182, 13.152], [-4.81, 2.89, 13.294], [-8.385, 0.764, 13.365], [-9.359, -1.812, 13.335], [-6.178, -7.371, 14.322], [-4.43, -2.227, 14.369], [-3.57, 0.872, 14.424], [-0.528, 0.282, 14.561], [-2.867, -5.47, 14.656], [-8.464, -3.884, 14.754], [-7.58, -1.034, 14.913], [-6.468, 1.738, 15.106], [-1.464, -2.751, 14.89], [-3.435, -8.236, 15.189], [-5.642, -4.706, 15.101], [-9.518, -6.551, 15.142], [-4.06, 2.91, 15.862], [-2.573, -0.84, 15.959], [-5.31, -0.482, 15.859], [-5.599, -9.184, 16.295], [-8.801, 0.796, 16.182], [-9.378, -1.862, 16.424], [-6.558, -2.802, 16.354], [-4.63, -6.53, 16.499], [-7.658, 4.011, 16.248], [-10.416, -4.628, 16.5], [-7.473, -5.621, 16.482], [-3.511, -3.694, 16.438], [-9.459, -6.646, 17.913], [-3.826, 0.935, 17.602], [-1.575, -2.71, 17.81], [-7.382, -0.757, 17.796], [-5.525, -4.569, 17.964], [-3.588, -8.4, 18.047], [-4.514, -1.838, 17.802], [-2.609, -5.612, 17.86], [-8.433, -3.733, 17.879], [-6.538, -7.43, 17.843], [-0.795, 0.048, 17.814], [-6.629, 1.899, 17.965], [-7.496, -5.7, 19.373], [-5.897, -9.357, 19.162], [-7.65, 3.892, 19.492], [-5.406, -0.109, 19.512], [-3.415, -3.621, 19.244], [-9.254, -1.829, 19.314], [-2.718, -0.902, 19.454], [-8.63, 0.948, 19.446], [-6.578, -2.594, 19.294], [-4.624, -6.488, 19.329], [-10.181, -4.679, 19.495], [-4.38, 2.706, 19.539], [-6.551, 1.85, 20.802], [-4.636, -2.028, 21.011], [-2.631, -5.494, 20.919], [-8.265, -3.704, 20.982], [-6.368, -7.513, 21.05], [-0.741, 0.261, 20.893], [-5.521, -4.725, 20.851], [-3.296, -8.264, 20.925], [-9.396, -6.572, 20.91], [-3.657, 0.843, 21.006], [-1.655, -2.665, 20.954], [-7.521, -0.852, 20.94]]}, "structure_relaxed_in_r2scan": {"lattice_angstrom": [[-7.841, 5.545, 0.0], [-3.921, -11.089, 0.0], [2.192, 1.442, 38.665]], "species": ["Ni", "Ni", "Ni", "Ni", "Ni", "Ni", "Ni", "Ni", "Ni", "Ni", "Ni", "Ni", "Ga", "Ga", "Ga", "Zr", "Zr", "Ga", "Ga", "Ga", "Zr", "Zr", "Zr", "Zr", "Ni", "Ni", "Ni", "Ni", "Ni", "Ni", "Ni", "Si", "Ni", "Si", "Si", "Si", "Ni", "Si", "Ge", "Ge", "Ge", "Ge", "Si", "Ni", "Ge", "Zr", "Si", "Si", "Si", "Ge", "Ge", "Si", "Si", "Ge", "Ge", "Ge", "Si", "Ge", "Si", "Ge", "Ge", "Ge", "Si", "Si", "Si", "Ge", "Si", "Si", "Si", "Si", "Si", "Ge", "Ge", "Ge", "Ge", "Ge", "Si", "Si", "Si", "Si", "Si", "Ge", "Ge", "Ge", "Ge", "Ge", "Si", "Si", "Si", "Si", "Si", "Ge", "Ge", "Ge", "Ge", "Ge", "Si", "Si", "Si", "Si", "Si", "Ge", "Ge", "Ge", "Ge", "Ge", "Si", "Si", "Si", "Si", "Si", "Ge", "Ge", "Ge", "Ge", "Ge", "Si", "Si", "Si", "Si", "Si", "Ge", "Ge", "Ge", "Ge", "Ge", "Si", "Si", "Si", "Si", "Si", "Ge", "Ge", "Ge", "Ge", "Ge", "Ge", "Ge", "Ge", "Ge", "Ge", "Si", "Si", "Si", "Si", "Si", "Si", "Si", "Ge", "Si", "Si", "Ge", "Ge", "Ge", "Si", "Ge", "Zr", "Ni", "Si", "Ge", "Ge", "Ge", "Ni", "Si", "Ni", "Si", "Ni", "Ni", "Si", "Ge", "Ni", "Si", "Ge", "Ni", "Ni", "Ni", "Ni", "Ni", "Ni", "Zr", "Zr", "Ga", "Zr", "Zr", "Zr", "Ga", "Zr", "Ga", "Ga", "Ga", "Ga", "Ni", "Ni", "Ni", "Ni", "Ni", "Ni", "Ni", "Ni", "Ni", "Ni", "Ni", "Ni", "Zr", "Zr", "Zr", "Zr", "Zr", "Zr", "Ga", "Ga", "Ga", "Ga", "Ga", "Ga", "Ni", "Ni", "Ni", "Ni", "Ni", "Ni", "Ni", "Ni", "Ni", "Ni", "Ni", "Ni", "Zr", "Zr", "Zr", "Zr", "Zr", "Zr", "Ga", "Ga", "Ga", "Ga", "Ga", "Ga"], "cartesian_positions_angstrom": [[-1.792, -3.131, -16.464], [-2.871, -5.823, -16.22], [-0.728, -0.643, -16.442], [-6.705, 1.31, -16.23], [-4.85, -2.276, -16.186], [-7.681, -1.359, -16.156], [-6.594, -7.804, -16.248], [-8.931, -3.619, -15.798], [-6.115, 3.88, -16.043], [-5.453, -5.004, -15.999], [-4.353, 0.238, -15.836], [-3.5, -8.532, -15.964], [-8.728, 0.635, -15.057], [-2.797, -1.378, -15.028], [-10.77, -5.141, -14.964], [-1.832, 1.224, -14.914], [-7.883, -5.855, -14.998], [-4.721, 2.367, -14.835], [-6.713, -3.262, -14.748], [-4.709, -6.908, -14.617], [-3.748, -3.956, -14.469], [-9.592, -1.82, -14.175], [-7.975, 3.222, -14.271], [-5.997, -0.598, -14.046], [-6.793, -7.794, -13.466], [-5.859, -5.178, -13.246], [-3.94, -8.865, -13.147], [-3.928, 0.836, -13.132], [-5.719, 4.065, -13.229], [-9.559, -4.43, -13.135], [-1.938, -0.828, -12.856], [-2.129, -5.052, -12.704], [-7.84, 0.772, -12.827], [-5.948, 1.888, -12.468], [-7.578, 5.447, -12.429], [-5.85, -3.018, -12.295], [-3.545, -6.538, -12.077], [-5.862, -9.668, -12.192], [-7.906, -5.78, -12.234], [-7.809, -1.454, -11.824], [-4.02, -1.32, -11.891], [-1.571, -2.858, -11.772], [-10.013, -2.729, -11.638], [-3.896, -3.957, -11.578], [-5.596, -7.076, -11.517], [-3.984, 2.803, -10.865], [-3.837, -5.672, -9.967], [-7.922, -0.106, -9.81], [-11.633, -5.556, -9.974], [-5.745, -4.098, -9.842], [-6.011, 1.288, -9.84], [-7.8, -5.384, -9.844], [-4.045, -0.177, -9.754], [-1.962, -4.133, -9.666], [-9.803, -4.036, -9.662], [-1.984, 1.111, -9.724], [-5.89, 2.737, -7.9], [-7.841, -6.93, -7.924], [-5.877, -8.337, -7.924], [-3.924, -6.913, -7.895], [-7.81, 4.167, -7.943], [-7.829, -1.384, -7.794], [-5.878, -2.782, -7.83], [-1.952, -2.724, -7.768], [-9.799, -2.722, -7.722], [-3.949, -1.404, -7.731], [-3.917, 0.03, -5.845], [-7.849, -5.558, -5.902], [0.002, -0.016, -5.925], [-3.933, -5.549, -5.903], [-7.823, 0.017, -5.865], [-5.892, -4.175, -5.883], [-5.87, 1.407, -5.882], [-1.956, -4.166, -5.861], [-1.953, 1.4, -5.905], [-9.813, -4.177, -5.848], [-5.881, -8.317, -3.921], [-5.881, -2.772, -3.921], [-9.802, -2.772, -3.921], [-1.96, -2.772, -3.921], [-5.881, 2.772, -3.921], [-3.921, -1.386, -3.921], [-7.841, -6.931, -3.921], [-7.841, 4.158, -3.921], [-3.921, -6.931, -3.921], [-7.841, -1.386, -3.921], [-3.921, -5.545, -1.96], [-3.921, 0.0, -1.96], [-7.841, 0.0, -1.96], [-11.762, -5.545, -1.96], [-7.841, -5.545, -1.96], [-1.96, 1.386, -1.96], [-5.881, -4.158, -1.96], [-9.802, -4.158, -1.96], [-1.96, -4.158, -1.96], [-5.881, 1.386, -1.96], [-1.96, -2.772, 0.0], [-5.881, -8.317, 0.0], [-5.881, 2.772, 0.0], [-9.802, -2.772, 0.0], [-5.881, -2.772, 0.0], [-3.921, -6.931, 0.0], [-3.921, -1.386, 0.0], [-7.841, -1.386, 0.0], [-7.841, 4.158, 0.0], [-7.841, -6.931, 0.0], [-11.762, -5.545, 1.96], [-3.921, -5.545, 1.96], [-7.841, -5.545, 1.96], [-7.841, 0.0, 1.96], [-3.921, 0.0, 1.96], [-1.96, -4.158, 1.96], [-1.96, 1.386, 1.96], [-5.881, 1.386, 1.96], [-9.802, -4.158, 1.96], [-5.881, -4.158, 1.96], [-9.802, -2.772, 3.921], [-1.96, -2.772, 3.921], [-5.881, -2.772, 3.921], [-5.881, 2.772, 3.921], [-5.881, -8.317, 3.921], [-7.841, 4.158, 3.921], [-3.921, -6.931, 3.921], [-7.841, -6.931, 3.921], [-7.841, -1.386, 3.921], [-3.921, -1.386, 3.921], [-7.871, 0.007, 5.869], [-0.001, -0.008, 5.874], [-3.918, 0.001, 5.866], [-7.862, -5.538, 5.88], [-3.918, -5.581, 5.917], [-9.816, -4.16, 5.902], [-1.983, -4.154, 5.906], [-5.884, -4.185, 5.875], [-5.888, 1.367, 5.87], [-1.958, 1.382, 5.889], [-7.895, -1.415, 7.782], [-3.98, -1.411, 7.788], [-7.869, 4.13, 7.833], [-3.913, -6.958, 7.916], [-7.813, -6.9, 7.853], [-5.899, -8.31, 7.836], [-5.871, 2.785, 7.822], [-5.941, -2.779, 7.807], [-2.027, -2.769, 7.89], [-9.798, -2.84, 7.918], [-3.924, -10.834, 9.586], [-7.937, 0.042, 9.654], [-5.914, 1.285, 9.728], [-3.929, -0.032, 9.712], [-3.97, -5.514, 9.845], [-2.086, 1.502, 9.853], [-1.999, -4.081, 9.914], [-9.575, -4.176, 9.975], [-7.514, -5.779, 9.992], [-5.849, -3.963, 9.921], [-5.983, 4.0, 10.654], [-5.36, -6.336, 11.485], [-7.226, -7.662, 11.581], [-7.703, -0.905, 11.83], [-4.25, -1.187, 11.763], [-0.502, -0.21, 11.887], [-2.854, -5.421, 11.923], [-8.309, -3.331, 12.046], [-6.04, -2.692, 11.932], [-6.416, 1.703, 12.18], [-5.464, -9.084, 12.098], [-10.536, -4.086, 12.354], [-2.002, -3.286, 12.309], [-3.735, -7.583, 12.531], [-6.897, -4.892, 12.875], [-4.728, -4.432, 12.673], [-9.032, -5.876, 12.878], [-7.835, 3.253, 12.856], [-5.9, -0.207, 13.227], [-2.315, -1.179, 13.14], [-4.778, 2.861, 13.26], [-8.394, 0.795, 13.367], [-9.386, -1.777, 13.338], [-6.246, -7.298, 14.24], [-4.413, -2.198, 14.346], [-3.551, 0.861, 14.402], [-0.492, 0.187, 14.602], [-2.866, -5.437, 14.683], [-8.472, -3.883, 14.782], [-7.579, -1.02, 14.906], [-6.452, 1.758, 15.027], [-1.415, -2.724, 14.908], [-3.418, -8.268, 15.061], [-5.624, -4.651, 15.046], [-9.518, -6.548, 15.161], [-4.032, 2.916, 15.834], [-2.598, -0.862, 15.947], [-5.337, -0.485, 15.843], [-5.568, -9.163, 16.205], [-8.76, 0.826, 16.204], [-9.412, -1.82, 16.38], [-6.505, -2.795, 16.358], [-4.755, -6.626, 16.312], [-7.575, 3.915, 16.429], [-10.476, -4.611, 16.543], [-7.37, -5.682, 16.423], [-3.488, -3.607, 16.383], [-9.367, -6.581, 17.906], [-3.795, 0.92, 17.523], [-1.648, -2.68, 17.844], [-7.385, -0.802, 17.793], [-5.461, -4.646, 17.887], [-3.66, -8.334, 18.001], [-4.552, -1.828, 17.812], [-2.598, -5.551, 17.85], [-8.405, -3.701, 17.85], [-6.525, -7.437, 17.881], [-0.813, 0.076, 17.781], [-6.619, 1.915, 17.929], [-7.446, -5.584, 19.371], [-5.938, -9.387, 19.147], [-7.579, 3.856, 19.371], [-5.408, -0.041, 19.449], [-3.524, -3.629, 19.31], [-9.352, -1.81, 19.256], [-2.764, -0.859, 19.433], [-8.506, 0.99, 19.401], [-6.481, -2.674, 19.283], [-4.382, -6.378, 19.554], [-10.2, -4.597, 19.424], [-4.423, 2.658, 19.445], [-6.504, 1.885, 20.83], [-4.618, -1.931, 21.025], [-2.481, -5.444, 20.97], [-8.275, -3.618, 20.944], [-6.389, -7.483, 20.957], [-0.726, 0.257, 20.809], [-5.519, -4.635, 20.829], [-3.269, -8.236, 20.909], [-9.352, -6.52, 20.836], [-3.637, 0.891, 20.992], [-1.637, -2.603, 20.915], [-7.46, -0.823, 20.892]]}}, {"contact_face": "(111)", "contact_strains_percent": [5.6, 3.5], "area_angstrom2": 87.0, "formula": "Ga15Ge52Ni39Si52Zr22", "electron_barrier_eV": 0.6, "hole_barrier_eV": 0.44, "interface_energy_J_per_m2": 0.27, "rough_electron_barriers_at_the_semiconductors_upper_and_lower_faces_from_the_field_in_its_middle_eV": [0.32, 0.87], "k_mesh": [4, 2, 1], "largest_force_eV_per_angstrom": 0.049, "relaxation_settled": true, "thickest_mixed_layer_angstrom": 1.9, "contact_atoms": 76, "contact_atoms_over_3.6_angstrom_from_the_semiconductors": 45, "structure_from_the_learned_potential": {"lattice_angstrom": [[-7.841, 0.0, 0.0], [-3.921, -11.089, 0.0], [2.693, 0.552, 37.893]], "species": ["Ga", "Ga", "Ga", "Ga", "Ga", "Ni", "Ni", "Ni", "Ni", "Ni", "Zr", "Zr", "Zr", "Zr", "Zr", "Ni", "Ni", "Ni", "Ni", "Si", "Si", "Si", "Ge", "Si", "Ge", "Ge", "Ge", "Ni", "Ge", "Si", "Ge", "Ge", "Ge", "Si", "Si", "Si", "Si", "Si", "Si", "Si", "Ge", "Ge", "Ge", "Ge", "Si", "Si", "Si", "Si", "Ge", "Ge", "Ge", "Ge", "Si", "Si", "Si", "Si", "Ge", "Ge", "Ge", "Ge", "Si", "Si", "Si", "Si", "Ge", "Ge", "Ge", "Ge", "Si", "Si", "Si", "Si", "Ge", "Ge", "Ge", "Ge", "Si", "Si", "Si", "Si", "Ge", "Ge", "Ge", "Ge", "Si", "Si", "Si", "Si", "Ge", "Ge", "Ge", "Ge", "Si", "Si", "Si", "Si", "Ge", "Ge", "Ge", "Ge", "Ge", "Ge", "Si", "Si", "Si", "Ge", "Si", "Ge", "Si", "Si", "Ge", "Ge", "Si", "Ge", "Si", "Ge", "Zr", "Zr", "Ge", "Ge", "Si", "Si", "Si", "Si", "Ge", "Ge", "Zr", "Ni", "Ni", "Ni", "Ni", "Zr", "Zr", "Zr", "Zr", "Ni", "Ni", "Ni", "Ni", "Ni", "Ga", "Ga", "Ga", "Ga", "Ga", "Ni", "Ni", "Ni", "Ni", "Ni", "Zr", "Zr", "Zr", "Zr", "Zr", "Ni", "Ni", "Ni", "Ni", "Ni", "Ga", "Ga", "Ga", "Ga", "Ga", "Ni", "Ni", "Ni", "Ni", "Ni", "Zr", "Zr", "Zr", "Zr", "Zr", "Ni", "Ni", "Ni", "Ni", "Ni"], "cartesian_positions_angstrom": [[-3.959, -6.235, -15.732], [-7.974, -8.521, -15.628], [-4.056, -10.55, -15.622], [-4.06, -1.923, -15.524], [-8.055, -4.064, -15.473], [-2.721, -3.972, -14.876], [-6.358, -10.145, -14.657], [-7.254, -6.343, -14.624], [-10.228, -9.034, -14.601], [-6.368, -2.541, -14.42], [-9.696, -6.474, -13.905], [-5.268, -4.797, -13.747], [-1.552, -1.571, -13.913], [-5.154, -7.998, -13.769], [-5.169, -0.035, -13.602], [-4.078, -10.28, -13.198], [-4.113, -2.573, -13.162], [-8.04, -8.56, -13.163], [-8.018, -4.188, -13.057], [-2.533, -4.185, -12.595], [-6.411, -10.031, -12.368], [-10.295, -8.751, -12.265], [-7.345, -6.462, -12.202], [-6.164, -2.856, -12.033], [-3.731, -6.479, -11.843], [-7.622, -0.999, -11.788], [-3.34, -1.154, -11.551], [-1.5, -2.595, -11.456], [-5.866, -4.055, -9.86], [-7.74, -5.554, -9.94], [-9.893, -9.631, -9.899], [-5.936, -9.759, -9.856], [-1.891, -4.185, -9.818], [-3.903, -5.46, -9.733], [-4.014, 0.04, -9.64], [-0.032, 0.015, -9.667], [-1.947, -2.779, -7.859], [-5.874, -8.302, -7.928], [-5.892, -2.78, -7.829], [-9.782, -8.267, -7.92], [-7.805, -6.905, -7.927], [-3.923, -6.919, -7.841], [-3.937, -1.414, -7.766], [-7.838, -1.4, -7.765], [-7.844, -5.564, -5.912], [-3.922, -5.546, -5.875], [-3.92, 0.02, -5.86], [0.009, 0.029, -5.859], [-9.791, -9.663, -5.923], [-5.876, -9.68, -5.92], [-5.889, -4.175, -5.878], [-1.956, -4.161, -5.886], [-5.881, -2.772, -3.921], [-1.96, -2.772, -3.921], [-5.881, -8.317, -3.921], [-9.802, -8.317, -3.921], [-7.841, -6.931, -3.921], [-3.921, -6.931, -3.921], [-3.921, -1.386, -3.921], [-7.841, -1.386, -3.921], [-3.921, 0.0, -1.96], [0.0, 0.0, -1.96], [-3.921, -5.545, -1.96], [-7.841, -5.545, -1.96], [-5.881, -4.158, -1.96], [-1.96, -4.158, -1.96], [-5.881, -9.703, -1.96], [-9.802, -9.703, -1.96], [-5.881, -8.317, 0.0], [-9.802, -8.317, 0.0], [-1.96, -2.772, 0.0], [-5.881, -2.772, 0.0], [-3.921, -1.386, 0.0], [-7.841, -1.386, 0.0], [-3.921, -6.931, 0.0], [-7.841, -6.931, 0.0], [-3.921, -5.545, 1.96], [-7.841, -5.545, 1.96], [0.0, 0.0, 1.96], [-3.921, 0.0, 1.96], [-5.881, -9.703, 1.96], [-9.802, -9.703, 1.96], [-1.96, -4.158, 1.96], [-5.881, -4.158, 1.96], [-1.96, -2.772, 3.921], [-5.881, -2.772, 3.921], [-9.802, -8.317, 3.921], [-5.881, -8.317, 3.921], [-3.921, -6.931, 3.921], [-7.841, -6.931, 3.921], [-7.841, -1.386, 3.921], [-3.921, -1.386, 3.921], [-0.017, 0.001, 5.888], [-3.945, 0.012, 5.878], [-7.824, -5.554, 5.875], [-3.907, -5.547, 5.881], [-1.946, -4.185, 5.869], [-5.872, -4.181, 5.882], [-9.823, -9.695, 5.891], [-5.894, -9.682, 5.917], [-3.972, -1.468, 7.761], [-7.86, -1.451, 7.799], [-2.004, -2.77, 7.797], [-5.852, -8.241, 7.899], [-5.92, -2.853, 7.873], [-7.861, -6.892, 7.879], [-9.795, -8.33, 7.892], [-3.866, -6.879, 7.89], [-3.879, -0.055, 9.644], [-7.833, -0.112, 9.757], [-5.864, -9.771, 9.786], [-9.776, -9.877, 9.782], [-8.034, -5.42, 9.829], [-2.062, -3.914, 9.897], [-3.922, -5.511, 9.914], [-5.91, -4.093, 9.975], [-6.157, -7.07, 10.8], [-10.032, -7.497, 11.033], [-7.737, -1.207, 11.878], [-3.832, -0.482, 11.992], [-1.834, -2.736, 12.129], [-6.174, -9.556, 12.363], [-5.659, -3.464, 12.354], [-9.307, -9.695, 12.538], [-8.379, -5.809, 12.396], [-4.408, -7.663, 12.676], [-3.271, -5.03, 12.772], [-7.735, -8.021, 13.028], [-3.748, -10.016, 13.045], [-3.825, -2.386, 13.155], [-7.757, -3.509, 13.16], [-5.962, -0.927, 13.947], [-1.686, -0.63, 13.99], [-6.135, -5.891, 13.986], [-10.198, -7.87, 14.362], [-7.842, -10.103, 14.418], [-5.559, -8.828, 14.467], [-2.076, -3.267, 14.521], [-5.175, -3.59, 14.743], [-8.798, -5.553, 14.733], [-7.634, -3.43, 15.559], [-7.595, -7.858, 15.608], [-3.754, -10.205, 15.634], [-3.568, -5.476, 15.608], [-3.733, -1.52, 15.708], [-2.427, -3.552, 16.794], [-6.435, -1.399, 16.475], [-6.282, -10.269, 16.404], [-10.253, -8.069, 16.804], [-6.501, -5.586, 16.492], [-8.967, -5.764, 17.355], [-5.053, -3.542, 17.357], [-1.129, -1.317, 17.366], [-8.908, -10.229, 17.007], [-5.041, -7.93, 17.076], [-3.73, -1.231, 18.226], [-11.393, -10.148, 18.088], [-7.506, -8.058, 18.076], [-3.668, -5.813, 18.065], [-7.505, -3.515, 17.959], [-2.734, -3.46, 19.135], [-6.372, -1.249, 18.945], [-6.493, -10.158, 18.975], [-10.535, -7.968, 19.128], [-6.4, -5.77, 18.946], [-9.497, -5.785, 19.877], [-5.371, -3.429, 19.943], [-1.675, -1.214, 19.974], [-9.171, -10.099, 19.702], [-5.318, -7.995, 19.748], [-7.856, -7.894, 20.674], [-4.023, -5.68, 20.738], [-7.967, -3.518, 20.439], [-4.064, -1.247, 20.906], [-3.93, -10.255, 20.696], [-2.596, -3.486, 21.563], [-6.722, -1.517, 21.404], [-6.517, -10.151, 21.582], [-10.568, -7.91, 21.514], [-6.554, -5.548, 21.426]]}, "structure_relaxed_in_r2scan": {"lattice_angstrom": [[-7.841, 0.0, 0.0], [-3.921, -11.089, 0.0], [2.701, 0.488, 37.88]], "species": ["Ga", "Ga", "Ga", "Ga", "Ga", "Ni", "Ni", "Ni", "Ni", "Ni", "Zr", "Zr", "Zr", "Zr", "Zr", "Ni", "Ni", "Ni", "Ni", "Si", "Si", "Si", "Ge", "Si", "Ge", "Ge", "Ge", "Ni", "Ge", "Si", "Ge", "Ge", "Ge", "Si", "Si", "Si", "Si", "Si", "Si", "Si", "Ge", "Ge", "Ge", "Ge", "Si", "Si", "Si", "Si", "Ge", "Ge", "Ge", "Ge", "Si", "Si", "Si", "Si", "Ge", "Ge", "Ge", "Ge", "Si", "Si", "Si", "Si", "Ge", "Ge", "Ge", "Ge", "Si", "Si", "Si", "Si", "Ge", "Ge", "Ge", "Ge", "Si", "Si", "Si", "Si", "Ge", "Ge", "Ge", "Ge", "Si", "Si", "Si", "Si", "Ge", "Ge", "Ge", "Ge", "Si", "Si", "Si", "Si", "Ge", "Ge", "Ge", "Ge", "Ge", "Ge", "Si", "Si", "Si", "Ge", "Si", "Ge", "Si", "Si", "Ge", "Ge", "Si", "Ge", "Si", "Ge", "Zr", "Zr", "Ge", "Ge", "Si", "Si", "Si", "Si", "Ge", "Ge", "Zr", "Ni", "Ni", "Ni", "Ni", "Zr", "Zr", "Zr", "Zr", "Ni", "Ni", "Ni", "Ni", "Ni", "Ga", "Ga", "Ga", "Ga", "Ga", "Ni", "Ni", "Ni", "Ni", "Ni", "Zr", "Zr", "Zr", "Zr", "Zr", "Ni", "Ni", "Ni", "Ni", "Ni", "Ga", "Ga", "Ga", "Ga", "Ga", "Ni", "Ni", "Ni", "Ni", "Ni", "Zr", "Zr", "Zr", "Zr", "Zr", "Ni", "Ni", "Ni", "Ni", "Ni"], "cartesian_positions_angstrom": [[-3.975, -6.235, -15.704], [-8.038, -8.477, -15.607], [-4.146, -10.538, -15.62], [-4.031, -1.855, -15.514], [-8.072, -4.013, -15.465], [-2.705, -3.958, -14.876], [-6.425, -10.1, -14.668], [-7.211, -6.37, -14.617], [-10.272, -9.055, -14.571], [-6.349, -2.579, -14.426], [-9.691, -6.478, -13.891], [-5.269, -4.845, -13.716], [-1.571, -1.562, -13.871], [-5.13, -8.028, -13.656], [-5.234, -0.09, -13.541], [-4.067, -10.334, -13.2], [-4.104, -2.604, -13.204], [-8.064, -8.584, -13.128], [-7.997, -4.237, -13.066], [-2.514, -4.182, -12.587], [-6.454, -10.121, -12.393], [-10.298, -8.745, -12.24], [-7.353, -6.475, -12.178], [-6.138, -2.858, -12.04], [-3.711, -6.464, -11.821], [-7.594, -1.031, -11.75], [-3.285, -1.234, -11.542], [-1.425, -2.657, -11.436], [-5.867, -4.05, -9.862], [-7.732, -5.566, -9.907], [-9.901, -9.624, -9.893], [-5.941, -9.747, -9.892], [-1.892, -4.198, -9.787], [-3.905, -5.461, -9.693], [-4.02, 0.021, -9.676], [-0.036, 0.027, -9.659], [-1.957, -2.766, -7.84], [-5.881, -8.315, -7.921], [-5.898, -2.775, -7.826], [-9.778, -8.267, -7.9], [-7.802, -6.905, -7.9], [-3.93, -6.933, -7.824], [-3.951, -1.403, -7.768], [-7.845, -1.392, -7.763], [-7.843, -5.555, -5.9], [-3.926, -5.546, -5.872], [-3.919, 0.017, -5.856], [0.006, 0.025, -5.856], [-9.793, -9.674, -5.916], [-5.879, -9.689, -5.916], [-5.889, -4.171, -5.876], [-1.962, -4.163, -5.882], [-5.881, -2.772, -3.921], [-1.96, -2.772, -3.921], [-5.881, -8.317, -3.921], [-9.802, -8.317, -3.921], [-7.841, -6.931, -3.921], [-3.921, -6.931, -3.921], [-3.921, -1.386, -3.921], [-7.841, -1.386, -3.921], [-3.921, 0.0, -1.96], [0.0, 0.0, -1.96], [-3.921, -5.545, -1.96], [-7.841, -5.545, -1.96], [-5.881, -4.158, -1.96], [-1.96, -4.158, -1.96], [-5.881, -9.703, -1.96], [-9.802, -9.703, -1.96], [-5.881, -8.317, 0.0], [-9.802, -8.317, 0.0], [-1.96, -2.772, 0.0], [-5.881, -2.772, 0.0], [-3.921, -1.386, 0.0], [-7.841, -1.386, 0.0], [-3.921, -6.931, 0.0], [-7.841, -6.931, 0.0], [-3.921, -5.545, 1.96], [-7.841, -5.545, 1.96], [0.0, 0.0, 1.96], [-3.921, 0.0, 1.96], [-5.881, -9.703, 1.96], [-9.802, -9.703, 1.96], [-1.96, -4.158, 1.96], [-5.881, -4.158, 1.96], [-1.96, -2.772, 3.921], [-5.881, -2.772, 3.921], [-9.802, -8.317, 3.921], [-5.881, -8.317, 3.921], [-3.921, -6.931, 3.921], [-7.841, -6.931, 3.921], [-7.841, -1.386, 3.921], [-3.921, -1.386, 3.921], [-0.001, 0.005, 5.88], [-3.935, 0.01, 5.878], [-7.824, -5.548, 5.87], [-3.906, -5.533, 5.87], [-1.944, -4.172, 5.87], [-5.873, -4.168, 5.883], [-9.81, -9.692, 5.877], [-5.884, -9.687, 5.906], [-3.945, -1.438, 7.782], [-7.84, -1.416, 7.804], [-1.977, -2.749, 7.787], [-5.836, -8.255, 7.881], [-5.899, -2.819, 7.86], [-7.847, -6.889, 7.875], [-9.786, -8.325, 7.862], [-3.86, -6.872, 7.868], [-3.838, 0.001, 9.652], [-7.787, -0.069, 9.759], [-5.808, -9.719, 9.812], [-9.73, -9.801, 9.784], [-7.973, -5.393, 9.806], [-2.016, -3.907, 9.903], [-3.885, -5.504, 9.884], [-5.852, -4.064, 9.962], [-6.135, -7.035, 10.871], [-10.091, -7.47, 11.136], [-7.792, -1.186, 11.884], [-3.872, -0.471, 12.0], [-1.812, -2.775, 12.134], [-6.208, -9.536, 12.399], [-5.595, -3.505, 12.339], [-9.316, -9.676, 12.618], [-8.35, -5.785, 12.385], [-4.429, -7.666, 12.781], [-3.267, -5.057, 12.882], [-7.766, -8.009, 13.039], [-3.77, -10.008, 13.097], [-3.8, -2.39, 13.154], [-7.684, -3.446, 13.13], [-5.974, -0.941, 13.931], [-1.741, -0.623, 13.984], [-6.145, -5.861, 14.037], [-10.234, -7.898, 14.478], [-7.867, -10.105, 14.526], [-5.594, -8.832, 14.525], [-2.028, -3.288, 14.499], [-5.285, -3.508, 14.759], [-8.85, -5.588, 14.732], [-7.67, -3.453, 15.555], [-7.583, -7.849, 15.644], [-3.761, -10.24, 15.65], [-3.624, -5.44, 15.656], [-3.744, -1.599, 15.701], [-2.412, -3.548, 16.801], [-6.421, -1.439, 16.463], [-6.251, -10.321, 16.451], [-10.186, -8.188, 16.907], [-6.508, -5.607, 16.531], [-9.003, -5.794, 17.334], [-5.061, -3.566, 17.384], [-1.108, -1.336, 17.384], [-8.846, -10.329, 17.022], [-5.055, -7.991, 17.147], [-3.661, -1.309, 18.217], [-11.37, -10.203, 18.072], [-7.611, -8.097, 18.103], [-3.672, -5.841, 18.082], [-7.534, -3.566, 17.944], [-2.733, -3.495, 19.158], [-6.366, -1.3, 18.942], [-6.505, -10.182, 18.99], [-10.597, -7.952, 19.202], [-6.469, -5.772, 18.971], [-9.442, -5.816, 19.87], [-5.378, -3.435, 19.954], [-1.638, -1.217, 19.983], [-9.267, -10.164, 19.709], [-5.421, -7.906, 19.784], [-7.904, -7.998, 20.716], [-4.039, -5.668, 20.761], [-7.965, -3.499, 20.442], [-4.032, -1.262, 20.927], [-3.952, -10.227, 20.668], [-2.546, -3.515, 21.584], [-6.685, -1.442, 21.403], [-6.433, -10.202, 21.645], [-10.632, -7.841, 21.608], [-6.624, -5.577, 21.432]]}}, {"contact_face": "(110)", "contact_strains_percent": [5.6, 5.6], "area_angstrom2": 87.0, "formula": "Ga21Ge52Ni43Si54Zr22", "electron_barrier_eV": 0.56, "hole_barrier_eV": 0.48, "interface_energy_J_per_m2": 0.47, "k_mesh": [4, 2, 1], "largest_force_eV_per_angstrom": 0.079, "relaxation_settled": true, "thickest_mixed_layer_angstrom": 3.5, "contact_atoms": 86, "contact_atoms_over_3.6_angstrom_from_the_semiconductors": 43, "structure_from_the_learned_potential": {"lattice_angstrom": [[7.841, 0.0, 0.0], [0.0, 11.089, 0.0], [1.978, 3.13, 39.618]], "species": ["Zr", "Ni", "Zr", "Ni", "Ga", "Ga", "Zr", "Ni", "Ga", "Ni", "Ni", "Si", "Ga", "Ga", "Ni", "Ni", "Ni", "Ni", "Si", "Si", "Zr", "Ni", "Zr", "Si", "Zr", "Ni", "Ga", "Si", "Ge", "Ni", "Ge", "Ni", "Ge", "Ge", "Si", "Ge", "Si", "Ge", "Ge", "Si", "Si", "Ge", "Ge", "Si", "Si", "Ge", "Ge", "Ge", "Si", "Si", "Si", "Si", "Si", "Si", "Ge", "Ge", "Ge", "Ge", "Si", "Si", "Si", "Si", "Ge", "Ge", "Ge", "Ge", "Si", "Si", "Si", "Si", "Ge", "Ge", "Ge", "Ge", "Si", "Si", "Si", "Si", "Ge", "Ge", "Ge", "Ge", "Si", "Si", "Si", "Si", "Ge", "Ge", "Ge", "Ge", "Si", "Si", "Si", "Si", "Ge", "Ge", "Ge", "Ge", "Si", "Si", "Si", "Si", "Ge", "Ge", "Ge", "Ge", "Ge", "Ge", "Si", "Si", "Si", "Ge", "Si", "Ge", "Si", "Si", "Ge", "Ge", "Ge", "Ge", "Si", "Si", "Ge", "Ge", "Ge", "Zr", "Ge", "Si", "Si", "Ni", "Si", "Si", "Ni", "Ni", "Zr", "Ni", "Zr", "Ni", "Zr", "Ga", "Si", "Ga", "Ni", "Ga", "Ni", "Ni", "Zr", "Ga", "Ga", "Ni", "Ni", "Ni", "Ni", "Zr", "Zr", "Ga", "Ni", "Ni", "Ni", "Ni", "Ni", "Ni", "Zr", "Zr", "Zr", "Ga", "Ga", "Ga", "Ni", "Ni", "Ni", "Ni", "Ni", "Ni", "Zr", "Zr", "Zr", "Ga", "Ga", "Ga", "Ni", "Ni", "Ni", "Ni", "Ni", "Ni", "Zr", "Zr", "Zr", "Ga", "Ga", "Ga"], "cartesian_positions_angstrom": [[5.087, 10.165, -15.844], [5.362, 1.828, -15.744], [7.747, 6.999, -15.757], [2.89, 5.837, -15.749], [2.676, 8.43, -15.678], [5.22, 4.488, -15.664], [2.644, 2.896, -15.495], [7.728, 9.862, -15.285], [7.843, 1.33, -15.32], [7.578, 3.828, -15.524], [2.208, 10.773, -15.041], [4.902, 7.12, -14.842], [3.92, 0.872, -13.964], [1.238, 4.996, -14.108], [6.403, 8.406, -13.708], [3.748, 4.799, -13.672], [6.405, 5.51, -13.731], [1.283, 8.792, -13.593], [2.672, 6.921, -13.55], [6.439, 10.695, -13.539], [5.864, 2.642, -13.212], [0.66, 2.934, -13.209], [3.83, 9.436, -12.964], [2.929, 2.857, -12.73], [1.189, 0.386, -12.769], [4.699, 6.912, -12.56], [0.114, 7.038, -12.618], [7.555, 4.635, -11.925], [4.843, 4.658, -11.673], [3.761, 1.113, -11.474], [5.933, 8.691, -11.334], [6.206, 11.102, -11.292], [1.733, 8.978, -11.199], [7.798, 2.214, -11.018], [4.096, 10.304, -10.336], [5.458, 1.965, -10.158], [0.208, 10.569, -10.055], [2.001, 1.243, -9.877], [1.956, 6.985, -9.747], [4.012, 5.741, -9.749], [0.027, 5.566, -9.802], [6.004, 7.04, -9.541], [3.952, 9.685, -7.938], [1.962, 2.727, -7.934], [5.799, 2.823, -7.925], [0.068, 9.69, -7.804], [3.863, 4.217, -7.853], [7.834, 4.112, -7.883], [2.007, 8.287, -7.748], [5.93, 8.386, -7.641], [0.018, 0.042, -5.902], [0.003, 5.497, -5.902], [3.918, -0.002, -5.953], [3.905, 5.532, -5.861], [5.887, 6.882, -5.814], [5.868, 1.402, -5.944], [1.958, 6.898, -5.826], [1.982, 1.414, -5.909], [1.96, 2.772, -3.921], [1.96, 8.317, -3.921], [5.881, 2.772, -3.921], [5.881, 8.317, -3.921], [0.0, 9.703, -3.921], [0.0, 4.158, -3.921], [3.921, 9.703, -3.921], [3.921, 4.158, -3.921], [3.921, 5.545, -1.96], [3.921, 0.0, -1.96], [0.0, 5.545, -1.96], [0.0, 0.0, -1.96], [1.96, 1.386, -1.96], [1.96, 6.931, -1.96], [5.881, 1.386, -1.96], [5.881, 6.931, -1.96], [5.881, 8.317, 0.0], [5.881, 2.772, 0.0], [1.96, 8.317, 0.0], [1.96, 2.772, 0.0], [3.921, 4.158, 0.0], [3.921, 9.703, 0.0], [0.0, 4.158, 0.0], [0.0, 9.703, 0.0], [0.0, 0.0, 1.96], [0.0, 5.545, 1.96], [3.921, 0.0, 1.96], [3.921, 5.545, 1.96], [5.881, 6.931, 1.96], [5.881, 1.386, 1.96], [1.96, 6.931, 1.96], [1.96, 1.386, 1.96], [1.96, 2.772, 3.921], [1.96, 8.317, 3.921], [5.881, 2.772, 3.921], [5.881, 8.317, 3.921], [0.0, 9.703, 3.921], [0.0, 4.158, 3.921], [3.921, 9.703, 3.921], [3.921, 4.158, 3.921], [3.911, 5.542, 5.872], [3.929, -0.008, 5.918], [-0.012, 5.52, 5.931], [-0.003, 0.017, 5.838], [1.969, 1.38, 5.864], [1.951, 6.926, 5.89], [5.882, 1.401, 5.91], [5.871, 6.919, 5.879], [7.83, 9.707, 7.757], [3.93, 4.129, 7.803], [5.855, 8.36, 7.8], [1.954, 2.777, 7.807], [1.968, 8.345, 7.834], [3.899, 9.753, 7.946], [5.865, 2.743, 7.926], [-0.009, 4.146, 7.935], [3.999, 5.51, 9.753], [7.73, 11.137, 9.644], [5.968, 6.966, 9.723], [1.918, 1.316, 9.693], [2.035, 6.917, 9.765], [5.764, 1.369, 9.914], [0.147, 5.471, 9.979], [3.839, 10.947, 10.1], [7.627, 9.615, 11.408], [1.584, 2.821, 11.645], [3.944, 4.09, 11.694], [6.283, 5.593, 12.082], [5.492, 8.37, 11.817], [1.908, 8.245, 11.773], [5.972, 2.612, 12.044], [3.636, 9.789, 12.099], [2.4, 0.559, 12.556], [4.628, 0.55, 13.087], [-0.024, 3.413, 13.24], [1.202, 9.896, 13.187], [1.621, 5.523, 12.698], [5.915, 7.266, 13.999], [3.264, 2.702, 14.097], [3.968, 5.465, 13.673], [6.368, 9.877, 14.048], [3.501, 7.924, 13.925], [0.511, 7.753, 13.923], [0.537, 1.022, 14.125], [6.073, 1.749, 14.19], [5.926, 4.285, 14.439], [-0.013, 5.668, 14.819], [1.934, 7.187, 15.802], [1.898, 9.912, 15.703], [2.072, 4.699, 15.776], [4.609, 0.544, 15.923], [5.087, 3.044, 16.168], [2.095, 1.35, 16.041], [4.503, 8.831, 15.991], [7.191, 0.281, 16.141], [7.661, 2.881, 16.128], [4.632, 6.115, 16.131], [7.026, 7.963, 16.131], [3.236, -0.348, 17.873], [5.729, 7.3, 18.161], [1.042, 3.608, 18.151], [5.966, 1.588, 18.062], [0.709, 8.911, 17.895], [2.837, 5.469, 18.023], [5.938, 9.949, 17.992], [0.426, 6.129, 17.895], [3.374, 2.574, 17.891], [0.826, 0.665, 18.012], [3.168, 8.092, 17.919], [5.819, 4.275, 18.097], [7.245, 0.196, 19.88], [1.899, 7.297, 19.879], [4.717, 3.236, 20.092], [2.021, 1.626, 19.935], [4.541, 8.884, 20.034], [6.71, 5.505, 19.943], [1.923, 9.89, 20.119], [4.32, 6.169, 20.061], [7.368, 2.766, 20.087], [4.476, 0.558, 19.869], [7.246, 8.013, 19.968], [2.247, 4.157, 20.123], [3.805, -0.6, 21.952], [5.836, 7.241, 21.943], [1.042, 3.366, 22.244], [5.806, 1.424, 21.714], [0.783, 8.447, 22.028], [3.278, 4.912, 22.204], [6.353, 9.931, 21.96], [0.665, 5.937, 21.832], [3.358, 2.262, 22.16], [0.795, 0.802, 21.913], [3.255, 7.964, 22.145], [5.789, 4.348, 22.039]]}, "structure_relaxed_in_r2scan": {"lattice_angstrom": [[7.841, 0.0, 0.0], [0.0, 11.089, 0.0], [1.965, 3.077, 39.543]], "species": ["Zr", "Ni", "Zr", "Ni", "Ga", "Ga", "Zr", "Ni", "Ga", "Ni", "Ni", "Si", "Ga", "Ga", "Ni", "Ni", "Ni", "Ni", "Si", "Si", "Zr", "Ni", "Zr", "Si", "Zr", "Ni", "Ga", "Si", "Ge", "Ni", "Ge", "Ni", "Ge", "Ge", "Si", "Ge", "Si", "Ge", "Ge", "Si", "Si", "Ge", "Ge", "Si", "Si", "Ge", "Ge", "Ge", "Si", "Si", "Si", "Si", "Si", "Si", "Ge", "Ge", "Ge", "Ge", "Si", "Si", "Si", "Si", "Ge", "Ge", "Ge", "Ge", "Si", "Si", "Si", "Si", "Ge", "Ge", "Ge", "Ge", "Si", "Si", "Si", "Si", "Ge", "Ge", "Ge", "Ge", "Si", "Si", "Si", "Si", "Ge", "Ge", "Ge", "Ge", "Si", "Si", "Si", "Si", "Ge", "Ge", "Ge", "Ge", "Si", "Si", "Si", "Si", "Ge", "Ge", "Ge", "Ge", "Ge", "Ge", "Si", "Si", "Si", "Ge", "Si", "Ge", "Si", "Si", "Ge", "Ge", "Ge", "Ge", "Si", "Si", "Ge", "Ge", "Ge", "Zr", "Ge", "Si", "Si", "Ni", "Si", "Si", "Ni", "Ni", "Zr", "Ni", "Zr", "Ni", "Zr", "Ga", "Si", "Ga", "Ni", "Ga", "Ni", "Ni", "Zr", "Ga", "Ga", "Ni", "Ni", "Ni", "Ni", "Zr", "Zr", "Ga", "Ni", "Ni", "Ni", "Ni", "Ni", "Ni", "Zr", "Zr", "Zr", "Ga", "Ga", "Ga", "Ni", "Ni", "Ni", "Ni", "Ni", "Ni", "Zr", "Zr", "Zr", "Ga", "Ga", "Ga", "Ni", "Ni", "Ni", "Ni", "Ni", "Ni", "Zr", "Zr", "Zr", "Ga", "Ga", "Ga"], "cartesian_positions_angstrom": [[4.981, 10.094, -15.904], [5.499, 1.587, -15.604], [7.698, 7.141, -15.754], [2.892, 5.865, -15.765], [2.648, 8.432, -15.649], [5.206, 4.533, -15.638], [2.703, 2.957, -15.516], [7.651, 9.977, -15.269], [7.971, 1.398, -15.291], [7.494, 3.792, -15.468], [2.154, 10.774, -15.03], [4.965, 7.286, -14.883], [3.841, 0.883, -13.973], [1.184, 5.05, -14.21], [6.37, 8.683, -13.617], [3.694, 4.8, -13.663], [6.391, 5.497, -13.731], [1.264, 8.78, -13.622], [2.656, 6.917, -13.6], [6.27, 11.0, -13.693], [5.846, 2.661, -13.102], [0.708, 2.995, -13.24], [3.79, 9.435, -12.971], [2.939, 2.827, -12.738], [1.096, 0.353, -12.752], [4.708, 6.916, -12.695], [-0.0, 7.103, -12.711], [7.594, 4.734, -11.97], [4.859, 4.723, -11.685], [3.762, 1.087, -11.474], [5.785, 8.568, -11.288], [6.127, 10.938, -11.375], [1.656, 8.957, -11.227], [7.916, 2.434, -11.061], [4.056, 10.259, -10.334], [5.598, 1.85, -10.216], [0.137, 10.577, -10.079], [1.973, 1.282, -9.929], [1.971, 6.99, -9.732], [4.031, 5.725, -9.713], [0.046, 5.558, -9.772], [6.022, 7.008, -9.463], [3.95, 9.68, -7.925], [1.962, 2.702, -7.918], [5.839, 2.768, -7.952], [0.085, 9.705, -7.812], [3.886, 4.167, -7.872], [7.847, 4.098, -7.869], [2.005, 8.281, -7.733], [5.949, 8.396, -7.609], [0.024, 0.039, -5.893], [0.009, 5.499, -5.892], [3.924, 0.001, -5.941], [3.914, 5.513, -5.876], [5.889, 6.878, -5.803], [5.876, 1.397, -5.939], [1.966, 6.887, -5.824], [1.984, 1.406, -5.893], [1.96, 2.772, -3.921], [1.96, 8.317, -3.921], [5.881, 2.772, -3.921], [5.881, 8.317, -3.921], [0.0, 9.703, -3.921], [0.0, 4.158, -3.921], [3.921, 9.703, -3.921], [3.921, 4.158, -3.921], [3.921, 5.545, -1.96], [3.921, 0.0, -1.96], [0.0, 5.545, -1.96], [0.0, 0.0, -1.96], [1.96, 1.386, -1.96], [1.96, 6.931, -1.96], [5.881, 1.386, -1.96], [5.881, 6.931, -1.96], [5.881, 8.317, 0.0], [5.881, 2.772, 0.0], [1.96, 8.317, 0.0], [1.96, 2.772, 0.0], [3.921, 4.158, 0.0], [3.921, 9.703, 0.0], [0.0, 4.158, 0.0], [0.0, 9.703, 0.0], [0.0, 0.0, 1.96], [0.0, 5.545, 1.96], [3.921, 0.0, 1.96], [3.921, 5.545, 1.96], [5.881, 6.931, 1.96], [5.881, 1.386, 1.96], [1.96, 6.931, 1.96], [1.96, 1.386, 1.96], [1.96, 2.772, 3.921], [1.96, 8.317, 3.921], [5.881, 2.772, 3.921], [5.881, 8.317, 3.921], [0.0, 9.703, 3.921], [0.0, 4.158, 3.921], [3.921, 9.703, 3.921], [3.921, 4.158, 3.921], [3.906, 5.553, 5.864], [3.923, 0.011, 5.914], [-0.007, 5.527, 5.926], [-0.002, 0.014, 5.848], [1.958, 1.399, 5.893], [1.947, 6.936, 5.891], [5.883, 1.404, 5.907], [5.872, 6.921, 5.878], [7.827, 9.718, 7.783], [3.918, 4.133, 7.783], [5.842, 8.378, 7.785], [1.952, 2.765, 7.879], [1.981, 8.372, 7.818], [3.902, 9.789, 7.948], [5.87, 2.767, 7.907], [-0.005, 4.168, 7.941], [3.952, 5.525, 9.716], [7.754, 11.154, 9.678], [5.928, 6.992, 9.722], [1.937, 1.331, 9.812], [2.018, 6.98, 9.772], [5.761, 1.375, 9.895], [0.125, 5.546, 9.946], [3.839, 10.938, 10.125], [7.608, 9.622, 11.419], [1.663, 2.6, 11.898], [3.866, 4.086, 11.62], [6.217, 5.511, 12.05], [5.488, 8.352, 11.814], [1.915, 8.254, 11.819], [5.966, 2.653, 12.024], [3.646, 9.796, 12.148], [2.647, 0.404, 13.434], [4.843, 0.576, 12.763], [-0.049, 3.387, 13.235], [1.168, 9.902, 13.192], [1.6, 5.522, 12.714], [5.989, 7.21, 13.959], [3.519, 2.814, 14.052], [4.026, 5.48, 13.591], [6.335, 9.844, 14.074], [3.583, 7.898, 13.878], [0.512, 7.75, 13.934], [0.374, 0.989, 14.016], [6.041, 1.734, 14.233], [5.999, 4.326, 14.489], [0.042, 5.676, 14.825], [1.994, 7.124, 15.756], [1.86, 9.773, 15.702], [2.062, 4.634, 15.758], [4.67, 0.55, 15.944], [5.155, 3.058, 16.211], [2.166, 1.218, 15.738], [4.475, 8.806, 15.986], [7.249, 0.124, 16.18], [7.67, 2.778, 16.179], [4.59, 6.156, 16.067], [6.977, 7.962, 16.153], [3.282, -0.441, 17.766], [5.676, 7.229, 18.139], [1.079, 3.736, 18.085], [5.888, 1.552, 18.101], [0.618, 9.146, 17.935], [2.906, 5.457, 18.013], [5.868, 9.906, 18.014], [0.477, 6.2, 17.873], [3.323, 2.545, 17.78], [0.973, 0.665, 17.914], [3.121, 8.071, 17.933], [5.727, 4.371, 18.085], [7.331, 0.134, 19.744], [1.877, 7.29, 19.907], [4.656, 3.217, 20.026], [1.996, 1.728, 19.871], [4.497, 8.867, 20.032], [6.694, 5.54, 19.918], [1.922, 9.883, 20.123], [4.293, 6.18, 20.098], [7.394, 2.808, 19.926], [4.338, 0.528, 19.799], [7.245, 8.045, 19.925], [2.247, 4.187, 20.103], [3.825, -0.62, 21.907], [5.819, 7.336, 21.872], [1.051, 3.318, 22.171], [5.871, 1.413, 21.438], [0.768, 8.394, 22.009], [3.32, 4.815, 22.171], [6.415, 9.965, 21.907], [0.605, 5.886, 21.828], [3.389, 2.209, 22.1], [0.787, 0.848, 21.799], [3.197, 7.958, 22.148], [5.839, 4.298, 21.972]]}}], "notes_on_the_results": {"notes": ["in all of its cells the two crystals have mixed, so the interface isn't abrupt: the barrier there is that of the mixed layer found, and not of the contact's own crystal and face, and the interface energy includes the heat of that reaction, as far as this thin cell and short search let it go", "the search could add or remove atoms at the chemical potentials given, as if from a reservoir, and the interface energy includes what that gained; had the two crystals been their only source, with pure elements left over, the same cells would give 0.76 J/m², or less if those elements reacted in turn"]}, "run_times": ["structure search with the learned potential PET-MAD, 3 runs (180 to 239 atoms): 552 to 707 s each on 16 vCPUs (Intel Xeon).", "r²SCAN relaxation in our DFT code (239 atoms): 1,023 s on 60 vCPUs (Intel Xeon).", "r²SCAN single point in our DFT code (239 atoms): 1,895 s on 60 vCPUs (Intel Xeon).", "r²SCAN relaxation in our DFT code, 2 runs (180 to 192 atoms): 274 to 363 s each on 16 vCPUs (AMD EPYC).", "r²SCAN single point in our DFT code (180 atoms): 338 s on 16 vCPUs (Intel Xeon).", "r²SCAN single point in our DFT code (192 atoms): 138 s on 60 vCPUs (AMD EPYC)."]}